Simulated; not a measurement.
{"formula": "Y3GaN", "space_group": "Cmcm", "property": "plasma frequency and Fermi velocity", "method": {"name": "r²SCAN", "program": "The DFT code and BoltzTraP2 26.3.1", "known_error": "In our tests on 28 metals, its plasma frequencies missed the measured ones by 13% in the median and were mostly too high, most of all in the magnets Fe and FeSn, at 1.7 and 2.6 times the measured."}, "notes": ["BoltzTraP2 interpolated the bands from 596 irreducible k-points. The sums over the Fermi surface are at 300 K, without spin–orbit coupling. The plasma frequency is Drude's, unscreened. All electrons are taken to have one mean free path λ, which isn't calculated. Correlations that make electrons heavier are left out.", "These are the figures of the magnetic order that is given, and can change much with that order."], "caution": "Some of these results are doubtful; see the notes after them.", "values": {"plasma_frequency_eV": 2.21, "rms_fermi_velocity_1e5_m_per_s": 3.31, "resistivity_times_mean_free_path_1e-16_ohm_m2": 41.9, "lowest_plasma_frequency_eV": 0.77, "highest_plasma_frequency_eV": 3.62, "resistivity_times_mean_free_path_along_best_axis_1e-16_ohm_m2": 17.9, "resistivity_times_mean_free_path_along_worst_axis_1e-16_ohm_m2": 160}, "structure": {"cell": {"a": 3.613, "b": 12.556, "c": 9.487}, "sites": [["Y", "4c", 0, 0.0528, 0.25], ["Y", "8f", 0, 0.3752, 0.051], ["Ga", "4c", 0, 0.7441, 0.25], ["N", "4a", 0, 0, 0]], "relaxed_in": "r²SCAN", "starting_structure": "a calculated one from the Alexandria database"}, "ground_state": {"method": "r²SCAN", "program": "dft", "energy_above_hull_meV_per_atom": 39, "magnetic_order": "antiferromagnetic"}, "notes_on_the_results": {"notes": ["The plasma frequency is 3.62 eV along a, 0.98 along c and 0.77 along b, with a root mean square of 2.21. On their own k-mesh, these sums have 0.37 states per eV and atom at the Fermi level.", "The resistivity times λ is 17.9 × 10⁻¹⁶ Ω m² along a, 105 along c and 160 along b, with a harmonic mean of 41.9.", "Its free electrons move almost only along one direction. Such a metal often opens a gap by a Peierls distortion, which needs a larger cell or less symmetry than the relaxation allows.", "The remaining notes are on the crystal's structure and ground state.", "The crystal lies 39 meV per atom above another structure of this formula, one from OQMD in space group Pm-3m.", "Each spin is spread over several atoms or lies between them. The spin density's absolute value adds up to 0.89 μB per formula unit, and the moments within atomic spheres, without their signs, to 0.21. The state that counts as parallel spins has a net moment of 0.81 μB per formula unit. DFT often gives a metal weak moments that the real one lacks, so this one's may not be real.", "Another opposed order of its spins, which wasn't relaxed, may lie as low, and would have somewhat different moments and bands."]}, "run_times": {"this_property": ["r²SCAN single point with band energies (20 atoms, 216 k-points, bands at 40 k-points, spin-polarised): 2.6 min on 4 vCPUs (Intel Xeon).", "r²SCAN single point with band energies, 7 runs (20 atoms, 216 k-points, spin-polarised): from 57 s (bands at 99 k-points) to 3.1 min (bands at 298 k-points) on 16 vCPUs, summing to 12 min.", "BoltzTraP2, band interpolation and Boltzmann transport, 4 runs (20 atoms, 24 bands): from 6 s (40 irreducible k-points) to 9 s (596 irreducible k-points) on 4 vCPUs (AMD EPYC), summing to 29 s.", "Together these used 3.4 vCPU-hours."]}}